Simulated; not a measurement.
{"formula": "CaCuZn", "space_group": "Pmma", "property": "relaxed structure and formation energy", "method": {"name": "r²SCAN", "program": "dft", "known_error": "On alloys and other crystals with few anions or none in our tests, it missed measured formation enthalpies by 0.05 eV per atom and volumes by 1.5% on average. Its competing phases and elements may have used any of our builds. Put on one zero, their energies agreed within 0.13 meV per atom in nine of ten, but about one magnetic run in fifty ended in another state."}, "notes": ["A learned potential took the relaxation's first steps, and DFT finished it. No distortion of lower symmetry was looked for, except any that an order of spins or orbitals brings, so the crystal may be unstable against one.", "The hull is built from a list of measured and predicted phases of these elements, in the same method. Most of those were relaxed by a learned potential and then loosely by DFT, which in a few left the potential's cell as it was.", "In our tests the cohesive energies of 22 transition metals missed by 0.4 eV per atom on average, and a compound carries its elements' errors in proportion.", "The states at the Fermi level are averaged over about 0.1 eV.", "The formation energy is relative to fcc Ca, fcc Cu and hcp Zn."], "values": {"formation_energy_eV_per_atom": -0.176, "energy_above_hull_meV_per_atom": 45, "cohesive_energy_eV_per_atom": 2.66, "band_gap_eV": 0.0, "states_at_fermi_level_per_eV_per_atom": 0.5, "unenhanced_sommerfeld_coefficient_mJ_per_K2_per_mol_of_atoms": 1.17, "density_g_per_cm3": 4.55, "volume_Å3_per_atom": 20.56, "magnetic_order": "none", "dimensions_of_bonding": 3, "is_polar": false, "nearest_neighbours_Å": {"Cu–Zn": 2.45, "Ca–Cu": 3.04}, "neighbours": {"Ca": "6 Cu (2 at 3.04 and 4 at 3.10 Å) and 6 Zn (4 at 3.18 and 2 at 3.27 Å)", "Cu": "1 Zn at 2.45 Å, 2 Cu at 2.45 Å and 6 Ca (2 at 3.04 and 4 at 3.10 Å)", "Zn": "1 Cu at 2.45 Å, 2 Zn at 2.50 Å and 6 Ca (4 at 3.18 and 2 at 3.27 Å)"}, "shortest_distances_of_other_pairs_Å": {"Ca–Ca": 3.89}, "lowest_mixture_of_other_formulas": [{"formula": "Ca3Cu4Zn2", "space_group": "C2/m", "share_of_atoms": 0.75, "formation_energy_eV_per_atom": -0.188, "structure_is_from": "OQMD"}, {"formula": "CaZn2", "space_group": "Imma", "share_of_atoms": 0.25, "formation_energy_eV_per_atom": -0.318, "structure_is_from": "the Materials Project"}], "energy_above_that_mixture_meV_per_atom": 45}, "structure": {"cell": {"a": 4.275, "b": 3.893, "c": 7.411}, "sites": [["Ca", "2e", 0.25, 0, 0.2339], ["Cu", "2f", 0.25, 0.5, 0.9188], ["Zn", "2f", 0.25, 0.5, 0.5881]], "relaxed_in": "r²SCAN", "before_relaxation": {"source": "a calculated one from the Alexandria database", "space_group": "Pmma", "cell": {"a": 4.382, "b": 3.861, "c": 7.477}, "sites": [["Ca", "2e", 0.25, 0, 0.234], ["Cu", "2f", 0.25, 0.5, 0.9186], ["Zn", "2f", 0.25, 0.5, 0.5862]]}}, "notes_on_the_results": {"notes": ["Another structure of this formula, one built by analogy with a form of CaAgZn, in space group C2/m, lies 27 meV per atom below the crystal. That structure has a formation energy of −0.202 eV per atom and 19.4 Å³ per atom, and is listed with 6 atoms in its primitive cell. On its own mesh of k-points, that structure's gap is zero in r²SCAN.", "No lower state came from starting with parallel spins."]}, "run_times": {"relaxation_and_ground_state": ["The learned potential PET-MAD, first guess at the structure, which DFT may not use (6 atoms): 11 s on 4 vCPUs (AMD EPYC).", "r²SCAN single point, 5 runs (6 atoms): from 8 s (252 k-points, light settings) to 22 s (720 k-points) on 4 vCPUs (Intel Xeon), summing to 70 s.", "r²SCAN relaxation (6 atoms, 320 k-points, 4 steps): 27 s on 4 vCPUs (Intel Xeon).", "r²SCAN relaxation (6 atoms, 720 k-points, 5 steps): 21 s on 16 vCPUs (Intel Xeon).", "r²SCAN single point with band energies (6 atoms, 392 k-points, bands at 296 k-points): 5 s on 16 vCPUs (AMD EPYC).", "Together these used 14 vCPU-minutes."]}}